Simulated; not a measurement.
{"material": "amorphous SiO₂/largely crystalline HfO₂ with an oxide layer of 50% La and 50% W, at 10.9×10¹⁴ cations/cm²", "family": "thinner and thicker dipole layers between amorphous silica and largely crystalline hafnia", "design": {"dopant": "W", "codopant": "La", "share": 50, "cations": 12}, "added_cations_1e14_per_cm2": {"La": 5.44, "W": 5.44}, "method": "Learned potentials made this structure. NEP89 quenched the two films, and PET-MAD relaxed them, and then, with every mass set to 25 u, melted the middle of the stack at 5000 K, held it at 3200 K for 4.5 ps, cooled it to 1400 K in 9 ps and then to 100 K, and relaxed it. r²SCAN at 500 eV (PAW, Γ point, dipole correction) then relaxed it for up to 12 steps, towards 0.12 eV/Å. Atoms tagged 0 stayed where the potentials put them, and those tagged 2 moved as one body. The undoped stacks' and crystalline oxides' values were calculated beforehand in the DFT code, with the same PAW files. A threshold shift is the vacuum step of a blank, which is the same stack with a layer of HfO₂, less this stack's. The blank's layer has as many cations as this one. What HSE06 adds to the blank is taken from a blank with eight. No cell was tested for whether bonds still join the silica to the hafnia.", "check_against_measurements": "At this dose the method failed its check. With La, Al and Y, mean shifts from the blank were 0.37 V off, where predicting no shift gives 0.29, though the three came out in the measured order. From the stack with no layer, which wasn't the check's zero, they were 0.20 V off. The measured values were interpolated or scaled from other doses, and the other elements and quantities are unchecked at this one. Measured with La alone, in other stacks: −55 mV for each 10¹⁴/cm² (Suarez-Segovia et al., IEEE Electron Device Letters), and −0.35 V from a cap of unknown dose (Sato et al., VLSI Symposium 2008). No measured shift was compared for W.", "limits": "There is no silicon channel, gate metal or fixed charge, and the layer was put at the interface by hand. The potentials have no explicit long-range electrostatics. PET-MAD's energies favour large dipoles more than r²SCAN's do, so it probably exaggerates differences between layers. The slab's free faces can set its gap. The melt's height is fixed by an assumed volume for each oxide, which the added thickness mostly repeats.", "note": "This is one small glass. Its step scatters from glass to glass by 0.6 to 1.2 V, depending on the layer, so only the mean of many is a prediction. A state's shares are as the DFT code divides it among the atoms, and another division would give other shares.", "zero_of_the_shifts": "The blank only adds HfO₂ to HfO₂, which should shift nothing, yet its vacuum step lies 0.41 ± 0.05 V from that of the stack with no layer, for an unknown cause. So the zero of these shifts is unsure by about that much, and those from the blank were mostly more negative than the measured ones.", "threshold_shift_of_all_cells_V": {"mean": -0.725, "standard_error": 0.071, "cells": 125, "mean_from_the_stack_with_no_layer": -0.318}, "r2SCAN": {"vacuum_step_hafnia_less_silica_eV": -0.229, "slab_gap_eV": 2.855, "highest_filled_state_shares": {"O": 0.95, "Si": 0.0, "Hf": 0.05, "W": 0.0, "La": 0.0}, "lowest_empty_state_shares": {"O": 0.38, "Si": 0.01, "Hf": 0.01, "W": 0.56, "La": 0.05}, "threshold_shift_V": -1.241, "largest_force_left_eV_per_angstrom": 0.237, "dopants": {"La": {"effective_coordination_number": 6.26, "oxygen_bond_angstrom": 2.481, "share_of_its_oxygens_on_Si": 0.32, "share_of_its_oxygens_on_Hf": 0.41}, "W": {"effective_coordination_number": 4.11, "oxygen_bond_angstrom": 1.804, "share_of_its_oxygens_on_Si": 0.19, "share_of_its_oxygens_on_Hf": 0.37}}, "Si_O_Si_bridges": 41, "oxygens_on_one_Si": 14, "O_O_bonds": 0}, "structure_from_the_learned_potentials": {"cell_angstrom": [10.5, 10.5, 32.0], "elements": "O O O O O Si Si O Si Si Si O Si Si O O O Si O Si Si O O Si Si Si O O O O O Si O O O O O O O O Si O O O Si O O O O O O O O Si O O O Si Si O Si Si Si O Si O Si O O O O O Hf O O O Hf O Hf O O O O O O O Hf O O O Hf Hf O O O O Hf O O O O O O Hf Hf O Hf O Hf O O Hf O O Hf Hf O O Hf O Hf O Hf O Hf O Hf O O Hf O Hf O O Hf O O O O O O O Hf Hf W O O O O O La O La O W W O O O O O O O O O La La O La La O O O O O W O O W O W O O", "tags": "101011000000111100101101001100010011001110100001010111001011010010110110211222221212112212212221212111111112222111222112211211122212121221211211111111111111111111111111111111111111111", "positions_angstrom": [[8.66, 8.077, 11.255], [6.463, 9.793, 5.387], [0.353, 3.732, 12.705], [7.145, 3.904, 5.768], [0.535, 2.994, 15.449], [9.138, 0.945, 9.055], [5.062, 9.721, 6.225], [4.737, 3.018, 6.311], [2.286, 0.317, 6.305], [1.471, 7.931, 7.574], [6.609, 5.971, 8.66], [3.157, 4.156, 8.041], [2.538, 6.435, 11.498], [10.212, 5.074, 12.046], [1.255, 8.27, 9.143], [2.413, 9.06, 17.366], [5.326, 6.929, 8.286], [5.747, 4.28, 6.503], [0.713, 9.296, 11.49], [3.699, 2.698, 7.501], [9.573, 9.436, 11.37], [4.277, 1.495, 11.343], [3.79, 0.089, 5.669], [10.106, 3.784, 16.541], [8.681, 3.822, 6.336], [6.807, 9.943, 8.654], [9.5, 10.163, 9.931], [2.87, 7.963, 11.053], [4.597, 8.189, 6.115], [6.177, 4.528, 8.054], [0.676, 4.201, 8.68], [3.457, 1.469, 9.923], [8.748, 3.639, 7.956], [8.982, 10.395, 5.448], [1.027, 6.139, 12.084], [6.852, 6.324, 10.23], [1.889, 9.407, 7.016], [8.011, 6.479, 7.939], [9.624, 2.261, 9.889], [7.505, 0.896, 8.941], [2.172, 4.138, 9.317], [4.516, 2.015, 8.72], [3.831, 0.925, 17.06], [9.978, 0.842, 7.664], [9.97, 1.032, 6.048], [5.452, 10.163, 7.764], [8.366, 7.775, 5.625], [2.339, 2.666, 10.043], [2.732, 6.909, 7.321], [9.027, 10.287, 12.626], [0.962, 0.732, 5.44], [8.298, 0.911, 15.072], [2.708, 10.48, 9.94], [7.77, 2.312, 15.679], [9.45, 2.54, 5.689], [2.49, 1.681, 7.178], [6.197, 7.892, 12.307], [7.912, 9.303, 5.966], [1.897, 9.091, 10.382], [6.591, 9.033, 9.965], [9.066, 6.73, 6.68], [7.065, 7.792, 10.947], [4.341, 6.862, 6.976], [4.889, 5.607, 6.071], [5.405, 1.118, 17.025], [9.337, 5.275, 5.998], [9.729, 3.766, 9.275], [8.79, 2.807, 16.913], [0.046, 7.358, 7.01], [2.643, 5.343, 10.291], [9.558, 4.776, 10.553], [7.828, 9.237, 7.6], [9.554, 9.306, 25.073], [6.939, 9.869, 20.219], [1.699, 2.268, 21.977], [0.167, 0.556, 24.794], [6.885, 7.556, 26.164], [5.734, 2.306, 26.603], [4.295, 2.304, 25.084], [2.926, 9.298, 26.546], [9.382, 9.299, 22.964], [0.482, 5.806, 26.609], [3.923, 7.491, 20.993], [5.735, 5.809, 26.603], [0.345, 3.933, 17.983], [5.414, 5.948, 18.977], [6.886, 4.057, 26.169], [2.925, 5.801, 26.557], [2.719, 4.386, 16.659], [0.167, 4.054, 24.797], [9.551, 2.306, 25.076], [5.105, 5.766, 21.179], [2.889, 0.554, 24.598], [5.414, 4.054, 24.787], [2.926, 2.297, 26.562], [2.251, 4.873, 19.514], [9.553, 5.806, 25.072], [9.386, 0.435, 20.952], [0.482, 2.304, 26.613], [8.354, 5.779, 18.928], [6.822, 1.904, 21.623], [9.212, 7.865, 20.821], [6.681, 4.654, 21.588], [0.151, 9.294, 21.17], [8.365, 3.984, 22.338], [6.809, 9.432, 22.639], [2.51, 7.426, 22.414], [5.416, 7.552, 24.778], [4.297, 5.802, 25.083], [2.892, 7.542, 24.598], [8.173, 2.31, 26.541], [8.09, 7.712, 22.442], [4.03, 0.744, 20.645], [4.108, 5.789, 22.949], [1.634, 7.552, 26.183], [1.632, 4.051, 26.189], [8.142, 4.056, 24.584], [3.595, 6.198, 12.731], [8.002, 5.42, 14.629], [8.142, 0.56, 24.584], [6.883, 0.557, 26.167], [9.151, 2.244, 23.036], [8.066, 0.548, 22.455], [8.173, 9.307, 26.534], [2.742, 3.896, 22.498], [6.249, 5.308, 13.448], [2.841, 0.678, 22.475], [2.89, 4.044, 24.605], [0.483, 9.304, 26.61], [4.299, 9.302, 25.075], [8.676, 10.498, 18.177], [1.634, 0.552, 26.185], [6.828, 3.437, 19.119], [0.17, 7.557, 24.789], [5.41, 2.399, 20.352], [5.734, 9.306, 26.597], [8.174, 5.81, 26.536], [1.27, 10.292, 19.761], [8.144, 7.554, 24.582], [4.122, 9.407, 22.84], [1.618, 5.561, 22.317], [5.412, 0.556, 24.782], [5.275, 9.044, 21.211], [3.002, 0.052, 18.795], [2.551, 3.66, 18.267], [9.064, 5.841, 22.838], [5.99, 1.103, 18.582], [4.232, 3.157, 18.605], [9.674, 5.178, 15.84], [4.196, 3.889, 21.04], [10.217, 1.659, 13.676], [1.894, 1.952, 18.616], [0.032, 5.874, 20.121], [1.295, 7.658, 20.843], [6.884, 5.053, 18.364], [0.958, 8.125, 16.686], [6.214, 2.245, 16.191], [5.103, 0.704, 13.96], [2.204, 0.879, 13.411], [6.988, 7.217, 14.832], [9.125, 5.727, 13.025], [6.998, 8.155, 17.925], [4.062, 2.239, 23.04], [10.294, 9.114, 15.843], [4.895, 8.455, 14.555], [10.073, 1.906, 19.394], [2.001, 4.857, 14.513], [4.592, 9.235, 19.013], [7.062, 9.548, 14.213], [4.761, 7.898, 16.965], [6.102, 10.146, 16.625], [1.599, 9.491, 22.57], [6.41, 7.322, 21.376], [3.685, 3.219, 13.729], [9.514, 3.77, 20.736], [7.077, 9.859, 18.437], [6.906, 5.074, 16.588], [0.213, 7.262, 18.016], [5.2, 6.733, 13.827], [8.025, 3.358, 14.475], [3.807, 1.567, 13.147], [1.693, 6.983, 15.53], [4.395, 6.066, 15.275]]}, "structure_after_r2SCAN": {"cell_angstrom": [10.5, 10.5, 32.0], "elements": "O O O O O Si Si O Si Si Si O Si Si O O O Si O Si Si O O Si Si Si O O O O O Si O O O O O O O O Si O O O Si O O O O O O O O Si O O O Si Si O Si Si Si O Si O Si O O O O O Hf O O O Hf O Hf O O O O O O O Hf O O O Hf Hf O O O O Hf O O O O O O Hf Hf O Hf O Hf O O Hf O O Hf Hf O O Hf O Hf O Hf O Hf O Hf O O Hf O Hf O O Hf O O O O O O O Hf Hf W O O O O O La O La O W W O O O O O O O O O La La O La La O O O O O W O O W O W O O", "tags": "101011000000111100101101001100010011001110100001010111001011010010110110211222221212112212212221212111111112222111222112211211122212121221211211111111111111111111111111111111111111111", "positions_angstrom": [[8.719, 7.989, 11.126], [6.463, 9.793, 5.387], [0.393, 3.693, 12.607], [7.145, 3.904, 5.768], [0.597, 2.781, 15.306], [9.143, 0.934, 9.057], [5.062, 9.721, 6.225], [4.737, 3.018, 6.311], [2.286, 0.317, 6.305], [1.471, 7.931, 7.574], [6.609, 5.971, 8.66], [3.157, 4.156, 8.041], [2.58, 6.426, 11.457], [10.253, 5.052, 11.995], [1.26, 8.258, 9.137], [2.506, 8.892, 17.378], [5.326, 6.929, 8.286], [5.747, 4.28, 6.503], [0.727, 9.282, 11.467], [3.699, 2.698, 7.501], [9.59, 9.361, 11.298], [4.328, 1.444, 11.294], [3.79, 0.089, 5.669], [10.197, 3.572, 16.421], [8.681, 3.822, 6.336], [6.807, 9.943, 8.654], [9.524, 10.126, 9.876], [2.898, 7.961, 11.026], [4.597, 8.189, 6.115], [6.177, 4.528, 8.054], [0.676, 4.201, 8.68], [3.464, 1.459, 9.914], [8.748, 3.639, 7.956], [8.982, 10.395, 5.448], [1.069, 6.121, 12.025], [6.85, 6.283, 10.221], [1.889, 9.407, 7.016], [8.011, 6.479, 7.939], [9.634, 2.249, 9.88], [7.51, 0.892, 8.945], [2.174, 4.131, 9.314], [4.516, 2.015, 8.72], [3.958, 0.724, 16.928], [9.978, 0.842, 7.664], [9.97, 1.032, 6.048], [5.452, 10.163, 7.764], [8.366, 7.775, 5.625], [2.352, 2.661, 10.044], [2.732, 6.909, 7.321], [8.987, 10.184, 12.533], [0.962, 0.732, 5.44], [8.394, 0.798, 14.93], [2.699, 10.479, 9.909], [7.84, 2.193, 15.525], [9.45, 2.54, 5.689], [2.49, 1.681, 7.178], [6.258, 7.856, 12.269], [7.912, 9.303, 5.966], [1.916, 9.082, 10.369], [6.609, 9.006, 9.944], [9.066, 6.73, 6.68], [7.105, 7.753, 10.91], [4.341, 6.862, 6.976], [4.889, 5.607, 6.071], [5.53, 0.928, 16.897], [9.337, 5.275, 5.998], [9.73, 3.758, 9.271], [8.84, 2.687, 16.748], [0.046, 7.358, 7.01], [2.677, 5.352, 10.237], [9.547, 4.782, 10.522], [7.828, 9.237, 7.6], [9.407, 8.95, 24.764], [7.045, 9.685, 20.14], [1.539, 2.005, 21.568], [0.02, 0.2, 24.484], [6.738, 7.2, 25.855], [5.587, 1.95, 26.294], [4.147, 1.948, 24.774], [2.779, 8.942, 26.237], [9.279, 8.946, 22.671], [0.335, 5.451, 26.3], [3.89, 7.219, 20.671], [5.587, 5.454, 26.294], [0.487, 3.691, 17.838], [5.455, 5.717, 18.674], [6.739, 3.701, 25.86], [2.778, 5.445, 26.248], [2.83, 4.014, 16.345], [0.02, 3.698, 24.488], [9.404, 1.95, 24.767], [4.929, 5.477, 20.809], [2.742, 0.199, 24.289], [5.267, 3.698, 24.478], [2.778, 1.941, 26.253], [2.474, 4.884, 19.058], [9.406, 5.45, 24.763], [9.446, 0.084, 20.714], [0.335, 1.948, 26.304], [8.393, 5.549, 18.654], [6.867, 1.697, 21.464], [9.23, 7.502, 20.594], [6.465, 4.182, 21.094], [0.137, 8.953, 21.015], [8.192, 3.577, 22.041], [6.722, 9.052, 22.434], [2.467, 7.135, 22.113], [5.268, 7.196, 24.469], [4.15, 5.446, 24.774], [2.745, 7.186, 24.288], [8.026, 1.954, 26.232], [8.02, 7.322, 22.154], [4.184, 0.537, 20.463], [4.01, 5.466, 22.624], [1.487, 7.196, 25.873], [1.485, 3.695, 25.88], [7.995, 3.7, 24.275], [3.663, 6.138, 12.64], [8.076, 5.275, 14.546], [7.995, 0.204, 24.275], [6.736, 0.201, 25.858], [9.108, 1.89, 22.708], [8.007, 0.165, 22.138], [8.026, 8.951, 26.225], [2.621, 3.568, 22.21], [6.351, 5.229, 13.304], [2.703, 0.311, 22.059], [2.742, 3.688, 24.296], [0.336, 8.948, 26.301], [4.152, 8.947, 24.766], [8.804, 10.269, 18.067], [1.487, 0.196, 25.876], [7.014, 3.144, 18.823], [0.023, 7.201, 24.479], [5.54, 2.317, 20.14], [5.587, 8.95, 26.287], [8.027, 5.454, 26.227], [1.671, 10.172, 20.073], [7.997, 7.198, 24.272], [3.986, 9.077, 22.496], [1.54, 5.266, 21.922], [5.265, 0.2, 24.472], [5.295, 8.739, 20.986], [3.2, -0.098, 18.718], [2.758, 3.477, 18.019], [8.832, 5.462, 22.568], [6.083, 0.894, 18.46], [4.475, 3.06, 18.302], [9.807, 4.984, 15.702], [4.016, 3.577, 20.73], [10.302, 1.487, 13.579], [2.135, 1.785, 18.554], [0.079, 5.646, 19.758], [1.332, 7.428, 20.481], [6.94, 4.779, 18.133], [1.073, 8.099, 16.509], [6.297, 2.064, 16.043], [5.193, 0.58, 13.877], [2.288, 0.768, 13.322], [7.033, 7.076, 14.789], [9.198, 5.737, 12.976], [7.112, 7.971, 17.832], [3.841, 1.89, 22.735], [10.617, 9.228, 15.588], [4.935, 8.296, 14.513], [10.441, 1.756, 19.606], [1.991, 4.753, 14.356], [4.776, 9.033, 18.854], [7.114, 9.429, 14.143], [4.877, 7.673, 16.893], [6.251, 9.969, 16.508], [1.471, 9.048, 22.488], [6.345, 6.926, 21.116], [3.76, 3.132, 13.636], [9.479, 3.603, 20.552], [7.2, 9.677, 18.334], [6.961, 4.832, 16.354], [0.108, 7.29, 17.725], [5.266, 6.6, 13.761], [8.066, 3.236, 14.306], [3.887, 1.469, 13.103], [1.794, 6.881, 15.41], [4.47, 5.861, 15.163]]}, "run_times": ["melt and quench of 2 cells with the learned potential PET-MAD, 64 runs (183 atoms): 2,870 to 6,989 s each on 4 vCPUs (AMD EPYC, Intel Xeon).", "r²SCAN relaxation, 127 runs (183 atoms): 169 to 1,057 s each on 16 vCPUs (AMD EPYC, Intel Xeon).", "HSE06 single point, 3 runs (183 atoms): 567 to 1,254 s each on 16 vCPUs (AMD EPYC, Intel Xeon)."]}